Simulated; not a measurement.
{"formula": "C24H26N4O6S2", "space_group": "P-1", "property": "band gap", "method": {"name": "HSE06, without phonons or spin–orbit coupling, but for the values that name the coupling", "program": "dft", "known_error": ""}, "notes": ["Coordinates of k are in the reciprocal axes of the conventional cell."], "structure": {"cell": {"a": 6.658, "b": 7.345, "c": 12.322, "alpha": 96.37, "beta": 103.19, "gamma": 98.48}, "sites": [["C", "2i", 0.013, 0.4194, 0.028], ["C", "2i", 0.0954, 0.106, 0.132], ["C", "2i", 0.0896, 0.8216, 0.8668], ["C", "2i", 0.1285, 0.6682, 0.9172], ["C", "2i", 0.1642, 0.1642, 0.4551], ["C", "2i", 0.2115, 0.4684, 0.3804], ["C", "2i", 0.2313, 0.1978, 0.0759], ["C", "2i", 0.284, 0.3044, 0.403], ["C", "2i", 0.3165, 0.5966, 0.3286], ["C", "2i", 0.4271, 0.6014, 0.6798], ["C", "2i", 0.4676, 0.2728, 0.3733], ["C", "2i", 0.4965, 0.5608, 0.2976], ["H", "2i", 0.0352, 0.8844, 0.2144], ["H", "2i", 0.0248, 0.0855, 0.3929], ["H", "2i", 0.0708, 0.498, 0.4039], ["H", "2i", 0.1107, 0.2307, 0.5244], ["H", "2i", 0.2008, 0.8892, 0.8251], ["H", "2i", 0.2863, 0.9253, 0.1905], ["H", "2i", 0.2591, 0.7243, 0.3141], ["H", "2i", 0.27, 0.6146, 0.9139], ["H", "2i", 0.2593, 0.0641, 0.4878], ["H", "2i", 0.2913, 0.3932, -0.0174], ["H", "2i", 0.2845, 0.6273, 0.7023], ["H", "2i", 0.3746, 0.1523, 0.0666], ["H", "2i", 0.4724, 0.8534, 0.6098], ["O", "2i", 0.1532, 0.2869, 0.7405], ["O", "2i", 0.4625, 0.3669, 0.8976], ["O", "2i", 0.4343, 0.1036, 0.7536], ["N", "2i", 0.139, 0.9553, 0.1781], ["N", "2i", 0.1854, 0.3441, 0.027], ["S", "2i", 0.3778, 0.2862, 0.7775]], "relaxed_in": "r²SCAN+rVV10", "starting_structure": "a measured one from the Crystallography Open Database"}, "values": {"band_gap_eV": 2.62, "gap_type": "indirect", "valence_top_at": "zone-boundary point k = (0, 0.5, 0)", "conduction_bottom_at": "Γ", "least_direct_gap_eV": 2.68, "least_direct_gap_at": "zone-boundary point k = (0, 0.5, 0)", "band_gap_with_spin_orbit_eV": 2.62}, "ground_state": {"method": "r²SCAN+rVV10", "program": "dft", "energy_above_hull_meV_per_atom": 179, "band_gap_eV": 2.0, "magnetic_order": "none"}, "notes_on_the_results": {"notes": ["Spin–orbit coupling doesn't change the gap in r²SCAN on this structure, and so is taken not to change HSE06's.", "The remaining notes are on the crystal's structure and ground state.", "Its volume ends 7% smaller than in the measured structure from which it began. The calculation leaves out thermal and zero-point expansion."]}, "run_times": {"this_property": ["HSE06 single point with band energies (62 atoms, 18 k-points, bands at 6 k-points): 46 s on 32 vCPUs (Intel Xeon).", "r²SCAN single point, 2 runs (62 atoms): 6 s (18 k-points) and 16 s (80 k-points) on 16 vCPUs (AMD EPYC).", "r²SCAN single point with band energies, 2 runs (62 atoms, 18 k-points): 11 s (bands at 30 k-points) and 21 s (bands at 103 k-points) on 16 vCPUs (AMD EPYC).", "r²SCAN+SOC single point with band energies (62 atoms, 18 k-points, with a search for the band edges over many further k-points): 17 s on 16 vCPUs (AMD EPYC).", "Together these used 43 vCPU-minutes.", "Of these, the runs added for a study of the band edges with spin–orbit coupling (methods run: r²SCAN, r²SCAN+SOC) used 19 vCPU-minutes.", "A calculation may also rest on runs that weren't added for it."]}}